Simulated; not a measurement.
{"formula": "LiSbBr4", "space_group": "P2/m", "property": "electric field gradients and quadrupole couplings", "method": {"name": "r²SCAN+rVV10", "program": "dft", "known_error": "In our tests on 74 crystals, 83 quadrupole couplings of various elements lay typically 10% from the measured ones, and within 25% four times in five, though small ones can be far off."}, "notes": ["The gradients are for atoms at rest. Vzz is the tensor's principal value of largest size. A coupling is the size of eQVzz/h, for the isotope's tabulated quadrupole moment Q (Stone, IAEA, INDC(NDS)-0833, 2021). A site's number counts its element's sites in the structure's order.", "Spin–orbit coupling is left out, which can move the gradients at and beside Sb. In our tests it moved some heavy elements' by next to nothing, and Bi's in Bi₂Se₃ by over half.", "The remaining notes are on the crystal's structure and ground state.", "The gap of a halide in r²SCAN+rVV10 is typically 25 to 35% too narrow, by our tests."], "structure": {"cell": {"a": 6.872, "b": 3.995, "c": 6.686, "beta": 109.08}, "sites": [["Li", "1a", 0, 0, 0], ["Sb", "1e", 0.5, 0.5, 0], ["Br", "2m", 0.2475, 0, 0.7384], ["Br", "2n", 0.2364, 0.5, 0.2372]], "relaxed_in": "r²SCAN+rVV10", "starting_structure": "a calculated one from the Alexandria database"}, "values": {"sites": {"Li": {"Vzz_1e21_V_per_m2": 0.069, "asymmetry": 0.24, "isotope": "7Li", "quadrupole_coupling_size_MHz": 0.067, "highest_NQR_line_MHz": 0.034}, "Sb": {"Vzz_1e21_V_per_m2": -10.6, "asymmetry": 0.15, "isotope": "121Sb", "quadrupole_coupling_size_MHz": 140, "highest_NQR_line_MHz": 41.7}, "Br1": {"Vzz_1e21_V_per_m2": -23.4, "asymmetry": 0.13, "Vzz_axis": "towards a neighbouring Li", "isotope": "79Br", "quadrupole_coupling_size_MHz": 175, "highest_NQR_line_MHz": 87.6}, "Br2": {"Vzz_1e21_V_per_m2": 23.1, "asymmetry": 0.16, "Vzz_axis": "towards a neighbouring Sb", "isotope": "79Br", "quadrupole_coupling_size_MHz": 173, "highest_NQR_line_MHz": 86.8}}}, "ground_state": {"method": "r²SCAN+rVV10", "program": "dft", "energy_above_hull_meV_per_atom": 27, "magnetic_order": "none"}, "notes_on_the_results": {"notes": ["By Löwdin's projections, Br1's p orbital along the axis of Vzz holds 1.93 electrons, and the two across it 1.69 each on average; Br2's p orbital along the axis of Vzz holds 1.66 electrons, and the two across it 1.92 each on average. These counts move charge from anions to cations, so they compare only between sites with like neighbours, and to about 0.03 electron. In our tests such counts followed large changes of a gradient, but not always those of about 10%."]}, "run_times": {"this_property": ["r²SCAN+rVV10 single point with electric field gradients (6 atoms, 240 k-points): 22 s on 4 vCPUs (Intel Xeon).", "r²SCAN+rVV10 single point (6 atoms, 240 k-points): 23 s on 4 vCPUs (Intel Xeon).", "Together these used 3.0 vCPU-minutes."]}}